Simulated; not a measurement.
{"formula": "MgZnZrO4", "space_group": "Imma", "property": "phonon spectrum", "method": {"name": "harmonic phonons by finite displacements in r²SCAN", "program": "The DFT code for the forces and phonopy 4.13 for the dynamical matrices, with our own scripts for the force constants, their interpolation and the sums", "known_error": "In our tests of r²SCAN on insulators without moments, the highest optical frequency at Γ, without any longitudinal shift, was typically 1.3% from the measured one (91 crystals) and the entropy at 298 K 1.2% (62), with nine in ten within about 6 and 4%, but one soft polar mode was 30% too low. Those tests had phonopy's usual interpolation, and not this one, which hasn't been tested against measurement. It's least sure for the softest sound waves, which it can make too stiff or too soft, and so for the displacements, above all in layers, chains or molecules."}, "notes": ["The force constants are from frozen waves at 5 distinct wavevectors, on a superlattice that is at least 12 Å across.", "The LO–TO splitting is from Born charges and ε∞ found by perturbation theory with r²SCAN.", "The optical frequencies at Γ are without the shift of the longitudinal modes.", "The sums over the modes are given whether or not the crystal survives to each temperature, and leave out anharmonicity and thermal expansion.", "An instability between the calculated wavevectors could be missed, as could a weak one to a uniform strain.", "The Debye temperature is that of a Debye spectrum with the same mean frequency, and can lie far from the usual one, which rests on the sound waves.", "Wavevectors q are in the reciprocal axes of the conventional cell.", "The remaining notes are on the crystal's structure and ground state.", "The gap in r²SCAN is typically 20 to 30% too narrow, by our tests."], "values": {"has_imaginary_modes": false, "highest_frequency_cm-1": 708, "optical_frequencies_at_gamma_cm-1": [81, 95, 129, 148, 158, 161, 169, 174, 178, 257, 284, 294, 304, 309, 330, 334, 335, 357, 364, 367, 369, 370, 388, 406, 434, 451, 453, 466, 466, 483, 490, 490, 497, 516, 526, 529, 601, 651, 672], "highest_longitudinal_frequency_at_gamma_cm-1": 708, "frequencies_at_zone_boundary_cm-1": {"q = (1/2, 0, 1/2)": [70, 77, 88, 135, 135, 136, 142, 163, 166, 184, 193, 243, 251, 300, 315, 318, 320, 324, 341, 353, 358, 359, 362, 369, 381, 388, 408, 427, 438, 457, 464, 483, 488, 499, 505, 522, 527, 535, 575, 637, 673, 675], "q = (0, 1/2, 1/2)": [79, 98, 102, 104, 129, 143, 156, 169, 175, 198, 221, 225, 263, 284, 285, 290, 326, 326, 336, 341, 349, 350, 388, 390, 415, 420, 421, 433, 434, 436, 460, 462, 480, 488, 496, 507, 531, 534, 619, 650, 663, 678], "q = (0, 0, 1)": [93, 97, 122, 133, 136, 144, 145, 160, 169, 200, 202, 215, 266, 284, 293, 312, 320, 338, 340, 349, 358, 369, 387, 400, 400, 411, 419, 424, 427, 432, 456, 479, 485, 487, 492, 528, 543, 546, 604, 632, 638, 683], "q = (1/2, 1/2, 0)": [105, 105, 112, 112, 148, 148, 158, 158, 196, 196, 233, 233, 260, 260, 297, 297, 320, 320, 348, 348, 361, 361, 388, 388, 405, 405, 426, 426, 441, 441, 468, 468, 491, 491, 517, 517, 536, 536, 611, 611, 657, 657]}, "dispersion_cm-1": {"(ζ, 0, 0)": {"ζ = 0": [0, 0, 0, 81, 95, 136, 148, 158, 161, 169, 174, 201, 257, 284, 294, 304, 309, 330, 335, 341, 358, 364, 367, 369, 370, 406, 434, 441, 451, 453, 466, 466, 490, 490, 497, 516, 526, 529, 601, 651, 660, 672], "ζ = 1/2*": [73, 101, 105, 128, 132, 139, 143, 145, 167, 174, 195, 236, 253, 299, 308, 315, 333, 333, 336, 344, 363, 368, 371, 376, 386, 390, 406, 431, 439, 454, 455, 481, 487, 500, 511, 516, 520, 537, 586, 639, 652, 676], "ζ = 1": [93, 97, 122, 133, 136, 144, 145, 160, 169, 200, 202, 215, 266, 284, 293, 312, 320, 338, 340, 349, 358, 369, 387, 400, 400, 411, 419, 424, 427, 432, 456, 479, 485, 487, 492, 528, 543, 546, 604, 632, 638, 683]}, "(0, ζ, 0)": {"ζ = 0": [0, 0, 0, 81, 100, 129, 152, 158, 161, 169, 174, 178, 257, 284, 294, 304, 330, 334, 335, 354, 357, 364, 369, 370, 388, 400, 434, 451, 453, 466, 466, 483, 490, 490, 497, 504, 526, 529, 601, 651, 672, 673], "ζ = 1/2*": [84, 96, 107, 123, 129, 148, 148, 182, 184, 184, 191, 229, 241, 286, 296, 303, 321, 325, 330, 348, 357, 362, 395, 396, 396, 417, 419, 423, 435, 454, 462, 465, 477, 498, 502, 508, 520, 549, 614, 647, 656, 670], "ζ = 1": [93, 97, 122, 133, 136, 144, 145, 160, 169, 200, 202, 215, 266, 284, 293, 312, 320, 338, 340, 349, 358, 369, 387, 400, 400, 411, 419, 424, 427, 432, 456, 479, 485, 487, 492, 528, 543, 546, 604, 632, 638, 683]}, "(0, 0, ζ)": {"ζ = 0": [0, 0, 0, 81, 95, 129, 148, 158, 161, 169, 178, 181, 266, 284, 294, 304, 309, 330, 334, 356, 357, 364, 367, 370, 388, 406, 433, 451, 453, 454, 466, 466, 483, 490, 493, 497, 516, 529, 596, 651, 672, 708], "ζ = 1/2*": [72, 75, 103, 117, 122, 137, 143, 148, 164, 165, 187, 196, 273, 282, 289, 317, 322, 332, 348, 351, 355, 361, 379, 386, 393, 398, 427, 443, 449, 457, 457, 462, 471, 473, 500, 518, 531, 533, 591, 643, 668, 695], "ζ = 1": [93, 97, 122, 133, 136, 144, 145, 160, 169, 200, 202, 215, 266, 284, 293, 312, 320, 338, 340, 349, 358, 369, 387, 400, 400, 411, 419, 424, 427, 432, 456, 479, 485, 487, 492, 528, 543, 546, 604, 632, 638, 683]}}, "density_of_states": {"bin_width_cm-1": 40, "percent_of_modes": [0, 1, 7, 9, 8, 3, 3, 8, 11, 9, 9, 9, 8, 5, 1, 2, 6, 0]}, "mean_frequency_cm-1": 353, "mean_frequency_by_element_cm-1": {"Mg": 327, "Zn": 170, "Zr": 225, "O": 438}, "debye_temperature_of_the_mean_frequency_K": 678, "widest_gap_cm-1": 24, "branch_groups": [{"branches": 38, "range_cm-1": [0, 551], "kinetic_energy_percent": {"O": 54, "Zn": 16, "Mg": 15, "Zr": 15}}, {"branches": 4, "range_cm-1": [575, 708], "kinetic_energy_percent": {"O": 91}}], "zero_point_energy_meV_per_atom": 65.7, "vibrational_free_energy_meV_per_atom": {"50 K": 66, "100 K": 64, "200 K": 57, "298 K": 41, "600 K": -41, "1000 K": -207}, "vibrational_entropy_J_per_K_mol_atoms": {"50 K": 0.9, "100 K": 3.9, "200 K": 11.4, "298 K": 18.3, "600 K": 33.4, "1000 K": 45.6}, "isochoric_heat_capacity_J_per_K_mol_atoms": {"50 K": 2.3, "100 K": 6.9, "200 K": 15.0, "298 K": 19.3, "600 K": 23.3, "1000 K": 24.3}, "isochoric_specific_heat_at_298_K_J_per_g_K": 0.55, "mean_on_site_force_constant_N_per_m": {"Mg": 172, "Zn": 134, "Zr": 381, "O": 196}, "rms_displacement_along_one_axis_at_298_K_Å": {"Mg": 0.076, "Zn": 0.077, "Zr": 0.067, "O": 0.072}, "rms_displacement_along_one_axis_at_0_K_Å": {"Mg": 0.05, "Zn": 0.042, "Zr": 0.034, "O": 0.053}, "rms_displacement_by_axis_at_298_K_Å": {"Mg": {"a": 0.073, "b": 0.078, "c": 0.076}, "Zn": {"a": 0.077, "b": 0.077, "c": 0.077}, "Zr": {"a": 0.079, "b": 0.055, "c": 0.065}, "O": {"a": 0.073, "b": 0.071, "c": 0.072}}}, "structure": {"cell": {"a": 6.015, "b": 6.316, "c": 8.651}, "sites": [["Mg", "4c", 0.25, 0.25, 0.25], ["Zn", "4e", 0, 0.25, 0.638], ["Zr", "4a", 0, 0, 0], ["O", "8h", 0, 0.0184, 0.2393], ["O", "8i", 0.2327, 0.25, 0.0047]], "relaxed_in": "r²SCAN", "starting_structure": "a calculated one from the Alexandria database"}, "ground_state": {"method": "r²SCAN", "program": "dft", "energy_above_hull_meV_per_atom": 77, "magnetic_order": "none"}, "notes_on_the_results": {"notes": ["For the interpolation, each force constant, apart from the dipoles' part, which is summed by Ewald's method, is shared among its pair's periodic images, with weights that fall as the seventh power of their distance, and the shares are then adjusted to meet Born and Huang's conditions of rotational invariance and zero stress. That leaves the modes at the superlattice's own wavevectors as they were calculated.", "The zone's boundary is listed only where a wave doubles the cell. The softest mode there has 75% of its kinetic energy on Zr and 14% on Zn. Zr moves furthest.", "The dispersion's lines are in the reciprocal axes of the conventional cell, and run from Γ up to the wave that doubles the primitive cell. A point with * is interpolated, which is least sure for the lowest branches, and can make a real mode imaginary, or an imaginary one real. At ζ = 0 the longitudinal modes have their shift for that direction."]}, "run_times": {"this_property": ["r²SCAN single point, 65 runs: from 20 s (14 atoms, 4×4×4 k-mesh) to 84 s (28 atoms, 32 k-points) on 4 vCPUs (Intel Xeon), summing to 46 min.", "r²SCAN DFPT permittivity and Born charges with their ground state (14 atoms, 4×4×4 k-mesh, further k-points of its own for the field's response): 10 s on 16 vCPUs (Intel Xeon).", "phonopy, phonon spectrum and thermal properties from given force constants (14 atoms): 4 s on 4 vCPUs (AMD EPYC).", "phonopy, phonon spectrum and thermal properties from given force constants (14 atoms): 17 s on 1 vCPU (Intel Xeon).", "phonopy, phonon density of states from given force constants (14 atoms): 6 s on 1 vCPU (Intel Xeon).", "phonopy, phonon dispersion from given force constants (14 atoms): 1 s on 1 vCPU (Intel Xeon).", "Together these used 3.1 vCPU-hours."]}}